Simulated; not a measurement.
{"material": "Pnnm Pd₂B(010) on Fm-3m CoSi₂(111)", "family": "joints between two conductors", "design": {"substrate": "CoSi2", "film": "Pd2B", "fit": 1}, "method": "One abrupt interface between two stoichiometric slabs in vacuum, at 0 K, with the film strained to the substrate. Indices are on the axes of each space group's standard setting. Each crystal was relaxed beforehand in r²SCAN+rVV10 in VASP. The learned potential PET-MAD ranked its faces and endings, and with D3 chose the arrangement, and but for magnetic metals and some other magnets set the film's thinning and inner displacements and each slab's far face, which DFT holds as they are. r²SCAN+rVV10 in our DFT code (PAW, 480 eV, dipole correction) relaxed up to 6 Å on each side of the interface, and the same atoms of each slab alone, for up to three pairs of endings. The values are those of the pair with the highest work of separation less the cost of its two cuts, which is the potential's less what the bare slabs gain in DFT.", "check_against_measurements": {"summary": "The works were compared with published values for 30 pairs. The 6 pairs of solid elements, whose values rest on estimated surface energies, were 0.27 J/m² off (root mean square), but the 24 of a metal on a carbide, nitride or boride, mostly measured as liquid drops and then raised by 28% (the median by which the solid metals' calculated surface energies exceed their liquids' measured surface tensions), were 1.3 J/m² too high on average, and their differences hardly beat predicting none (1.15 against 1.26 J/m²). The work functions of 41 faces, nearly all of elements, were 0.31 eV off, and 0.11 eV too low on average. Works between other compounds, and the distance, are unchecked. About a fifth of the library was added after this comparison: most of its magnets, ordered alloys and semimetals, every crystal of over 24 atoms, and those with Pr, Nd or a noble gas.", "properties": {"work of separation": {"bar": "missed, with an error in a change of 1.18 J/m², against a bar of 0.45 and 1.44 for predicting no change", "least_change_taken_as_resolved": "1.45 J/m²"}, "contact potential": {"bar": "missed, with an error in a change of 0.41 eV, against a bar of 0.30 and 0.82 for predicting no change", "least_change_taken_as_resolved": "0.45 eV"}}}, "warnings": ["Nothing tests whether the two crystals would react, or whether this interface could be grown. Other faces, endings or oxygen contents can give very different values."], "substrate": {"formula": "CoSi2", "space_group": "Fm-3m", "lattice_lengths_A": [5.308, 5.308, 5.308], "face": "(111)", "cells_in_the_ending": 1, "outer_planes_before_relaxing": "Si, Co at 0.8 Å, Si at 1.5 Å", "bare_work_function_eV": 5.23}, "film": {"formula": "Pd2B", "space_group": "Pnnm", "lattice_lengths_A": [4.702, 5.133, 3.137], "face": "(010)", "cells_in_the_ending": 1, "outer_planes_before_relaxing": "Pd, B at 0.8 Å, Pd at 1.6 Å, Pd at 2.6 Å", "note": "The lattice lengths are the unstrained crystal's, and the bare levels the strained film's.", "bare_work_function_eV": 4.62}, "fit": "4 cells of Pd₂B(010) on 5 of CoSi₂(111), with [001] along [1-21], in 61.0 Å² and 120 atoms; the film is strained by +3.6% and −0.2% in the plane and −1.9% along its normal", "values": {"work_of_separation_J_per_m2": 2.65, "shortest_distance_across_A": 2.18, "contact_potential_eV": -0.6}, "standard_errors": {}, "definitions": {"work_of_separation_J_per_m2": "The energy to part the interface into two relaxed slabs, with the film still strained.", "shortest_distance_across_A": "The shortest distance between an atom of the substrate and one of the film.", "contact_potential_eV": "The film's work function less the substrate's, on the bare faces that join."}, "search": ["the learned potential PET-MAD, with D3's dispersion, relaxed 32 placings, and has a work of separation of 2.76 J/m² for this one", "CoSi₂ ends, before relaxing and in one cell of its face, in Si, Co at 0.8 Å, Si at 1.5 Å", "Pd₂B ends, before relaxing and in one cell of its face, in Pd, B at 0.8 Å, Pd at 1.6 Å, Pd at 2.6 Å"], "other_endings": [], "bonding": "shortest distance across 2.18 Å (B–Si, the film's atom first); contacts within 1.17 times their covalent radii and 0.7 Å of both atoms' shortest: B–Si 4.9 per nm² at 2.18–2.25 Å, B–Co 1.6 per nm² at 2.23 Å, Pd–Si 19.7 per nm² at 2.35–2.82 Å, Pd–Co 13.1 per nm² at 2.56–3.09 Å", "structure": {"cell_A": [[0.0, 6.501, 0.0], [-9.383, -3.25, 0.0], [0.0, 0.0, 38.4]], "symbols": "Si Co Si Si Co Si Si Co Si Si Co Si Si Co Si Si Co Si Si Co Si Si Co Si Si Co Si Si Co Si Si Co Si Si Co Si Si Co Si Si Co Si Si Co Si Si Co Si Si Co Si Si Co Si Si Co Si Si Co Si Pd B Pd Pd B Pd Pd B Pd Pd B Pd Pd B Pd Pd B Pd Pd B Pd Pd B Pd Pd B Pd Pd B Pd Pd B Pd Pd B Pd Pd B Pd Pd B Pd Pd B Pd Pd B Pd Pd B Pd Pd B Pd Pd B Pd Pd B Pd", "substrate_atoms": 60, "positions_from_the_learned_potential_A": [[-7.51, 2.17, 7.65], [-7.51, -0.0, 8.27], [-5.63, 1.08, 9.05], [-7.51, 0.0, 10.57], [-5.64, 1.08, 11.34], [-7.51, 2.17, 12.11], [-5.62, 1.1, 13.63], [-7.5, 2.15, 14.45], [-7.52, 0.01, 15.21], [-7.48, 2.19, 16.71], [-7.52, -0.02, 17.65], [-5.61, 1.16, 18.0], [-3.76, 2.17, 7.65], [-3.76, -0.0, 8.27], [-1.88, 1.08, 9.05], [-3.76, 0.0, 10.57], [-1.88, 1.08, 11.34], [-3.76, 2.17, 12.11], [-1.87, 1.08, 13.64], [-3.74, 2.16, 14.42], [-3.77, -0.02, 15.14], [-3.72, 2.17, 16.7], [-3.84, -0.09, 17.41], [-2.0, 0.93, 18.08], [-5.64, -1.08, 7.65], [-5.63, 3.25, 8.27], [-3.76, 4.33, 9.05], [-5.63, 3.25, 10.57], [-3.76, 4.33, 11.34], [-5.63, -1.08, 12.11], [-3.77, 4.33, 13.64], [-5.67, -1.06, 14.36], [-5.62, 3.27, 15.16], [-5.71, -1.08, 16.57], [-5.58, 3.35, 17.42], [-3.6, 4.25, 18.37], [-0.01, 2.17, 7.65], [-0.0, 6.5, 8.27], [-7.51, -2.17, 9.05], [-0.0, 0.0, 10.57], [-7.51, -2.17, 11.34], [-0.0, 2.17, 12.11], [-7.52, -2.19, 13.64], [-9.37, -1.07, 14.4], [-0.01, -0.0, 15.15], [-9.35, -1.09, 16.63], [-0.02, 0.03, 17.41], [-7.57, -2.27, 18.25], [-1.88, 5.42, 7.65], [-1.88, 3.25, 8.27], [-0.0, 4.33, 9.05], [-1.88, 3.25, 10.57], [-0.01, 4.33, 11.34], [-1.88, 5.42, 12.11], [-0.0, 4.34, 13.63], [-1.89, 5.4, 14.4], [-1.87, 3.24, 15.18], [-1.91, 5.37, 16.65], [-1.83, 3.21, 17.53], [-9.38, 1.14, 18.06], [-7.6, -0.79, 30.75], [-1.76, 4.09, 30.14], [-0.61, 2.46, 29.38], [-7.65, 0.84, 28.36], [-8.82, -0.79, 27.63], [-0.56, 4.08, 26.84], [-7.61, -0.79, 25.9], [-1.77, 4.09, 25.11], [-0.62, 2.47, 24.41], [-7.73, 0.85, 23.49], [-8.77, -0.8, 22.7], [-0.56, 3.95, 21.83], [-7.56, -0.74, 21.0], [-1.66, 4.03, 19.55], [-0.29, 2.16, 19.33], [-2.9, -0.79, 30.75], [-6.46, 0.84, 30.14], [-5.3, -0.79, 29.38], [-2.96, 0.84, 28.36], [-4.13, -0.79, 27.63], [-5.26, 0.83, 26.84], [-2.92, -0.79, 25.9], [-6.46, 0.83, 25.11], [-5.31, -0.78, 24.37], [-3.03, 0.88, 23.41], [-3.99, -0.81, 22.63], [-5.18, 0.69, 21.77], [-3.05, -0.97, 20.63], [-6.44, 0.81, 19.98], [-5.55, -1.04, 19.22], [-7.6, 2.46, 30.75], [-1.76, 0.84, 30.14], [-0.61, 5.71, 29.38], [-7.65, -2.42, 28.36], [-8.82, 2.46, 27.63], [-0.56, 0.83, 26.84], [-7.61, 2.46, 25.9], [-1.77, 0.83, 25.11], [-0.65, 5.7, 24.37], [-7.73, -2.47, 23.43], [-8.99, 2.42, 22.55], [-0.68, 0.92, 22.02], [-7.44, 2.29, 21.16], [-1.87, 0.78, 20.23], [-0.42, 5.8, 19.89], [-2.9, 2.46, 30.75], [-6.46, 4.09, 30.14], [-5.3, 2.46, 29.38], [-2.96, 4.09, 28.36], [-4.13, 2.46, 27.63], [-5.26, 4.08, 26.84], [-2.92, 2.46, 25.9], [-6.46, 4.09, 25.11], [-5.34, 2.45, 24.29], [-2.95, 4.04, 23.36], [-4.19, 2.46, 22.42], [-5.33, 4.2, 22.0], [-2.68, 2.54, 20.87], [-6.71, 3.98, 20.26], [-5.14, 2.62, 19.82]], "relaxed_positions_A": [[-7.51, 2.17, 7.65], [-7.51, -0.0, 8.27], [-5.63, 1.08, 9.05], [-7.51, 0.0, 10.57], [-5.64, 1.08, 11.34], [-7.51, 2.17, 12.11], [-5.63, 1.1, 13.64], [-7.5, 2.16, 14.44], [-7.52, -0.0, 15.19], [-7.48, 2.19, 16.7], [-7.51, -0.04, 17.56], [-5.63, 1.16, 18.04], [-3.76, 2.17, 7.65], [-3.76, -0.0, 8.27], [-1.88, 1.08, 9.05], [-3.76, 0.0, 10.57], [-1.88, 1.08, 11.34], [-3.76, 2.17, 12.11], [-1.87, 1.08, 13.64], [-3.75, 2.16, 14.42], [-3.76, -0.01, 15.15], [-3.72, 2.17, 16.71], [-3.84, -0.08, 17.44], [-1.98, 0.96, 18.1], [-5.64, -1.08, 7.65], [-5.63, 3.25, 8.27], [-3.76, 4.33, 9.05], [-5.63, 3.25, 10.57], [-3.76, 4.33, 11.34], [-5.63, -1.08, 12.11], [-3.76, 4.33, 13.64], [-5.65, -1.07, 14.36], [-5.62, 3.26, 15.16], [-5.67, -1.08, 16.57], [-5.58, 3.35, 17.45], [-3.59, 4.28, 18.37], [-0.01, 2.17, 7.65], [-0.0, 6.5, 8.27], [-7.51, -2.17, 9.05], [-0.0, 0.0, 10.57], [-7.51, -2.17, 11.34], [-0.0, 2.17, 12.11], [-7.51, -2.18, 13.64], [-9.38, -1.08, 14.39], [-0.01, -0.0, 15.15], [-9.37, -1.09, 16.64], [-0.02, 0.03, 17.43], [-7.56, -2.24, 18.19], [-1.88, 5.42, 7.65], [-1.88, 3.25, 8.27], [-0.0, 4.33, 9.05], [-1.88, 3.25, 10.57], [-0.01, 4.33, 11.34], [-1.88, 5.42, 12.11], [0.0, 4.34, 13.64], [-1.88, 5.4, 14.41], [-1.87, 3.24, 15.17], [-1.91, 5.39, 16.67], [-1.82, 3.22, 17.52], [-9.36, 1.11, 18.06], [-7.6, -0.82, 30.88], [-1.77, 4.06, 30.27], [-0.61, 2.43, 29.52], [-7.66, 0.8, 28.5], [-8.82, -0.82, 27.76], [-0.57, 4.05, 26.97], [-7.61, -0.82, 26.03], [-1.78, 4.05, 25.25], [-0.65, 2.44, 24.48], [-7.73, 0.79, 23.59], [-8.83, -0.82, 22.77], [-0.56, 3.98, 21.91], [-7.55, -0.76, 21.09], [-1.74, 3.98, 19.61], [-0.37, 2.2, 19.43], [-2.91, -0.82, 30.88], [-6.46, 0.8, 30.27], [-5.3, -0.82, 29.52], [-2.97, 0.8, 28.5], [-4.13, -0.82, 27.76], [-5.26, 0.8, 26.97], [-2.92, -0.82, 26.03], [-6.47, 0.8, 25.25], [-5.33, -0.8, 24.47], [-3.0, 0.82, 23.52], [-4.02, -0.83, 22.74], [-5.16, 0.73, 21.88], [-3.05, -1.0, 20.75], [-6.34, 0.81, 20.12], [-5.58, -1.04, 19.27], [-7.6, 2.43, 30.88], [-1.77, 0.8, 30.27], [-0.61, 5.68, 29.52], [-7.66, -2.45, 28.5], [-8.82, 2.43, 27.76], [-0.57, 0.8, 26.97], [-7.61, 2.43, 26.03], [-1.78, 0.8, 25.25], [-0.65, 5.67, 24.49], [-7.73, -2.47, 23.55], [-8.92, 2.39, 22.74], [-0.64, 0.83, 22.07], [-7.45, 2.3, 21.23], [-1.89, 0.72, 20.27], [-0.43, 5.76, 19.9], [-2.91, 2.43, 30.88], [-6.46, 4.06, 30.27], [-5.3, 2.43, 29.52], [-2.97, 4.06, 28.5], [-4.13, 2.43, 27.76], [-5.26, 4.05, 26.97], [-2.92, 2.43, 26.03], [-6.47, 4.05, 25.25], [-5.36, 2.42, 24.41], [-2.97, 4.04, 23.51], [-4.13, 2.44, 22.63], [-5.31, 4.15, 22.09], [-2.7, 2.46, 21.04], [-6.67, 3.99, 20.37], [-5.14, 2.64, 19.86]], "largest_force_eV_per_A": 0.068}, "run_times": ["structure search with the learned potential PET-MAD and D3 (120 atoms): 228 s on 16 vCPUs (AMD EPYC).", "r²SCAN+rVV10 relaxation of a slab in our DFT code, 3 runs (60 to 120 atoms): 96 to 260 s each on 16 vCPUs (Intel Xeon).", "r²SCAN+rVV10 single point of a slab in our DFT code, 3 runs (60 to 120 atoms): 52 to 458 s each on 16 vCPUs (AMD EPYC, Intel Xeon)."]}